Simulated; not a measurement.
{"formula": "C30H24MnN4O8", "space_group": "P-1", "property": "band gap and magnetic moments under pressure", "method": {"name": "r²SCAN+rVV10, from cells of slightly less and more volume with the shape and atoms relaxed, at 0 K", "program": "dft", "known_error": "In our tests of r²SCAN on nine mostly stiff crystals without moments, the gap's dE/d ln V was on average 1.0 eV from the measured one and its dE/dP 7 meV per GPa, though a soft crystal's error per GPa can be many times that, and those tests say nothing of a magnet's slopes."}, "notes": ["Its molecules, chains or layers are only weakly bound to one another, so the modulus, and any slope per GPa, is rough.", "The remaining notes are on the crystal's structure and ground state.", "Without a U, the gap in r²SCAN+rVV10 of a compound with moments on an open d shell can be several times too narrow.", "r²SCAN+rVV10 can choose the wrong magnetic order, or give one to a crystal that really has none."], "caution": "The crystal's structure or ground state is in some doubt; see the notes after the results.", "values": {"gap_slope_with_pressure_meV_per_GPa": -142, "gap_slope_with_log_volume_eV": 1.91, "least_direct_gap_slope_with_log_volume_eV": 1.91, "log_moment_slope_with_log_volume": -0.01, "hydrostatic_bulk_modulus_GPa": 13.4}, "structure": {"cell": {"a": 8.346, "b": 9.585, "c": 9.482, "alpha": 105.57, "beta": 103.68, "gamma": 109.32}, "sites": [["N", "2i", 0.0108, 0.816, 0.8056], ["N", "2i", 0.1848, 0.9235, 0.4687], ["H", "2i", 0.0654, 0.7341, 0.1712], ["H", "2i", 0.0669, 0.9209, 0.4016], ["H", "2i", 0.1683, 0.158, 0.3652], ["H", "2i", 0.1866, 0.1765, 0.8526], ["H", "2i", 0.1869, 0.3747, 0.5834], ["H", "2i", 0.1963, 0.5548, 0.7538], ["H", "2i", 0.192, 0.7727, 0.9575], ["H", "2i", 0.1742, 0.5304, 0.0667], ["H", "2i", 0.2851, 0.237, 0.0362], ["H", "2i", 0.412, 0.493, 0.2445], ["H", "2i", 0.4474, 0.085, 0.8487], ["H", "2i", 0.4602, 0.3438, 0.4723], ["Mn", "1a", 0, 0, 0], ["C", "2i", 0.0019, 0.5654, 0.5636], ["C", "2i", 0.0916, 0.2266, 0.3438], ["C", "2i", 0.101, 0.3495, 0.4663], ["C", "2i", 0.1093, 0.6113, 0.7198], ["C", "2i", 0.1094, 0.735, 0.8355], ["C", "2i", 0.1701, 0.7172, 0.248], ["C", "2i", 0.2322, 0.6051, 0.1906], ["C", "2i", 0.2491, 0.0207, 0.6229], ["C", "2i", 0.2453, 0.8121, 0.4082], ["C", "2i", 0.3671, 0.5835, 0.2907], ["C", "2i", 0.382, 0.7928, 0.511], ["C", "2i", 0.3935, 0.0066, 0.7263], ["C", "2i", 0.4055, 0.1272, 0.2118], ["C", "2i", 0.4395, 0.6755, 0.4488], ["C", "2i", 0.454, 0.8941, 0.6736], ["O", "2i", 0.167, 0.204, 0.9533], ["O", "2i", 0.1783, 0.1139, 0.6663], ["O", "2i", 0.2459, 0.0177, 0.1559], ["O", "2i", 0.4584, 0.2503, 0.1819]], "relaxed_in": "r²SCAN+rVV10", "starting_structure": "a measured one from the Crystallography Open Database"}, "ground_state": {"method": "r²SCAN+rVV10", "program": "dft", "energy_above_hull_meV_per_atom": 171, "band_gap_eV": 0.94, "magnetic_order": "ferromagnetic", "kind_of_order_is_decided_in_this_method": false}, "notes_on_the_results": {"notes": ["With 2% less and more volume (steps of 0.02 in ln V), and the shape and atoms relaxed, in the same magnetic order, the pressure changes by +0.29 and −0.25 GPa, which is a bulk modulus of 13.4 GPa. Each 1% of volume changes a by 0.14%, b by 0.36% and c by 0.57%, and the angles too.", "The r²SCAN+rVV10 gap changes by −38 meV when squeezed and by +38 meV when stretched, so dE/d ln V is 1.91 eV and dE/dP is −142.0 meV per GPa.", "The least direct gap changes by −38 meV when squeezed and by +38 meV when stretched, so its dE/d ln V is 1.91 eV and its dE/dP is −142.1 meV per GPa.", "The integral of the spin density's size, which is 0.08 μB per atom, changes by +0.03% when squeezed and by −0.03% when stretched, so d ln m/d ln V is −0.01. The net moment doesn't change.", "The remaining notes are on the crystal's structure and ground state.", "Its volume ends 5% smaller than in the measured structure from which it began. The calculation leaves out thermal and zero-point expansion.", "The magnetic order is undecided, since the lowest states are too close to rank with confidence. The spins lie 8.3 Å or more apart and hardly couple, so they would be paramagnetic at all but the lowest temperatures."]}, "run_times": {"this_property": ["r²SCAN+rVV10 relaxation in a fixed cell, 11 runs (67 atoms, 80 k-points, spin-polarised): from 74 s (1 step) to 4.6 min (8 steps) on 16 vCPUs (AMD EPYC), summing to 35 min.", "r²SCAN+rVV10 single point with band energies, 3 runs (67 atoms, 80 k-points, bands at 68 k-points, spin-polarised): 81 s to 1.7 min each on 16 vCPUs (AMD EPYC), summing to 4.5 min.", "Together these used 10 vCPU-hours."]}}